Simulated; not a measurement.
{"formula": "Zn2TiO4", "space_group": "P4_322", "property": "Pockels effect", "method": {"name": "r²SCAN perturbation theory for χ⁽²⁾, the Raman tensors, the Born charges and the vibrations at Γ, in a clamped cell at 0 K and at low optical frequency", "program": "The DFT code, with our own scripts for combining those by Veithen, Gonze and Ghosez's formula", "known_error": "In our tests on ten bulk crystals with gaps over 1.5 eV in r²SCAN, a main entry was typically 16% from the measured one and 0.6 to 1.3 times it, but three or four times off against films of AlN and GaN, and other entries were rougher."}, "notes": ["r is in Voigt's notation, with x, y and z along a, b and c. Symmetry gives the entries that aren't listed, and all change sign in the inverted crystal.", "Each largest value is over all polarisations of the light and directions of the field. The field's sense, which isn't given, is the one that makes r positive, and its parts' signs follow that.", "A field E changes the refractive index n by −n³rE/2.", "r²SCAN can make the gap of an oxide of Zn far too narrow and the electrons' response too large, as in our tests it made ZnO's d₃₃ three times what Zu et al. (arXiv:2304.14532) measured.", "The remaining notes are on the crystal's structure and ground state.", "The gap in r²SCAN is typically 20 to 30% too narrow, by our tests."], "values": {"largest_r_pm_per_V": 0.29, "largest_n3r_pm_per_V": 3.07, "largest_n3r_over_the_permittivity_along_the_field_pm_per_V": 0.15, "of_the_largest_r": {"light_polarised": "at θ = 45° from z, at any φ", "field": "at θ = 90° from z and at the light's φ plus 90°", "electrons_part_pm_per_V": 0.0, "ions_part_pm_per_V": 0.29, "clamped_permittivity_along_the_field": 20.0, "vibrations_that_give_most": [{"frequency_cm-1": 548, "part_pm_per_V": -0.23, "kinetic_energy": "91% on O"}, {"frequency_cm-1": 154, "part_pm_per_V": 0.21, "kinetic_energy": "76% on Zn and 16% on Ti"}, {"frequency_cm-1": 465, "part_pm_per_V": 0.2, "kinetic_energy": "92% on O"}]}, "r_pm_per_V": {"r41": 0.29}, "electrons_parts_pm_per_V": {"r41": 0.0}, "ions_parts_pm_per_V": {"r41": 0.29}, "refractive_indices_for_light_polarised": {"across c": 2.202, "along c": 2.211}}, "measured": ["Measured on Zn2TiO4 (Fd-3m): refractive index 2.17 (at 589 nm)."], "structure": {"cell": {"a": 6, "c": 8.38}, "sites": [["Zn", "4a", 0, 0.2432, 0], ["Zn", "4c", 0.2533, 0.2533, 0.625], ["Ti", "4b", 0.5, 0.2377, 0], ["O", "8d", 0.0244, 0.2647, 0.2502], ["O", "8d", 0.2651, 0.4845, 0.0168]], "relaxed_in": "r²SCAN", "starting_structure": "a measured one from the Crystallography Open Database"}, "ground_state": {"method": "r²SCAN", "program": "dft", "energy_above_hull_meV_per_atom": 12, "magnetic_order": "none"}, "notes_on_the_results": {"notes": ["The electrons' response keeps r²SCAN's own gap, which is about 2.8 eV on its k-mesh, though a mesh can miss the band edges. The cell is clamped, as above its acoustic resonances, so the part that a piezoelectric strain adds is left out.", "The product n³r is largest for about the same light and field as r.", "The ratio of n³r to the clamped permittivity along the field is largest for about the same light and field as r."]}, "run_times": {"this_property": ["r²SCAN DFPT Raman tensors and χ⁽²⁾ with their ground state (28 atoms, 48 k-points, 144-point k-mesh for the field's response in a reduced basis): 9.3 min on 16 vCPUs (AMD EPYC).", "r²SCAN DFPT Γ-point phonons, permittivity and Born charges with their ground state (28 atoms, 64 k-points, 64-point k-mesh for the field's response in a reduced basis): 9.4 min on 16 vCPUs (AMD EPYC).", "Together these used 5.0 vCPU-hours."]}}